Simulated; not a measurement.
{"formula": "CrNi2Ir", "space_group": "I-4m2", "property": "relaxed structure and formation energy", "method": {"name": "r²SCAN", "program": "dft", "known_error": "On magnetic metals in our tests, it missed measured formation enthalpies by 0.08 eV per atom and volumes by 2% on average. Its competing phases and elements may have used any of our builds. Put on one zero, their energies agreed within 0.13 meV per atom in nine of ten, but about one magnetic run in fifty ended in another state."}, "notes": ["A learned potential took the relaxation's first steps, and DFT finished it. No distortion of lower symmetry was looked for, except any that an order of spins or orbitals brings, so the crystal may be unstable against one.", "The values with spin–orbit coupling rest on a further run, with no atom moved and the spins started along c. All the others leave it out.", "The hull is built from a list of measured and predicted phases of these elements, in the same method. Most of those were relaxed by a learned potential and then loosely by DFT, which in a few left the potential's cell as it was.", "In our tests the cohesive energies of 22 transition metals missed by 0.4 eV per atom on average, and a compound carries its elements' errors in proportion.", "The states at the Fermi level are averaged over about 0.1 eV.", "A label such as Ni1 counts that element's sites, in the structure's order.", "The formation energy is relative to antiferromagnetic bcc Cr, ferromagnetic fcc Ni and fcc Ir.", "Our list of phases has no other structure of this formula, so none was compared.", "r²SCAN puts the magnetic metals Cr, Fe and Co too low in energy beside many of their compounds, so one that has been made can seem unstable, most of all where that element is among its competing phases. In our tests, the formation energies of CoSb, Co₂P, Zr₂Co, HfCo₂, FeGe, FeSi and Cr₃Si lay about 0.1 to 0.2 eV per atom above measured ones, but those of Pt's alloys with Cr or Fe (CrPt₃, FePt, FePt₃ and Fe₃Pt) lay about as far below.", "r²SCAN can give a metal moments that are too large, or that the real one lacks, and can choose the wrong order."], "structure": {"cell": {"a": 3.621, "c": 7.285}, "sites": [["Cr", "2a", 0, 0, 0], ["Ni", "2b", 0, 0, 0.5], ["Ni", "2c", 0, 0.5, 0.25], ["Ir", "2d", 0, 0.5, 0.75]], "relaxed_in": "r²SCAN", "before_relaxation": {"source": "a calculated one from the Alexandria database", "space_group": "I-4m2", "cell": {"a": 3.635, "c": 7.302}, "sites": [["Cr", "2a", 0, 0, 0], ["Ni", "2b", 0, 0, 0.5], ["Ni", "2c", 0, 0.5, 0.25], ["Ir", "2d", 0, 0.5, 0.75]]}}, "values": {"formation_energy_eV_per_atom": -0.083, "energy_above_hull_meV_per_atom": 42, "cohesive_energy_eV_per_atom": 5.06, "band_gap_eV": 0.0, "states_at_fermi_level_per_eV_per_atom": 0.79, "unenhanced_sommerfeld_coefficient_mJ_per_K2_per_mol_of_atoms": 1.85, "density_g_per_cm3": 12.57, "volume_Å3_per_atom": 11.94, "magnetic_order": "antiferromagnetic", "kind_of_order_is_decided_in_this_method": true, "net_moment_μB_per_formula_unit": 0.0, "formation_energy_with_spin_orbit_eV_per_atom": -0.086, "band_gap_with_spin_orbit_eV": 0.0, "states_at_fermi_level_with_spin_orbit_per_eV_per_atom": 0.82, "dimensions_of_bonding": 3, "is_polar": false, "nearest_neighbours_Å": {"Cr–Ni": 2.56, "Ni–Ir": 2.56}, "neighbours": {"Cr": "8 Ni (4 at 2.56 and 4 at 2.57 Å) and 4 Ir at 2.57 Å [cuboctahedron]", "Ni1": "4 Cr at 2.56 Å, 4 Ni at 2.57 Å and 4 Ir at 2.57 Å [cuboctahedron]", "Ni2": "4 Ir at 2.56 Å, 4 Cr at 2.57 Å and 4 Ni at 2.57 Å [cuboctahedron]", "Ir": "8 Ni (4 at 2.56 and 4 at 2.57 Å) and 4 Cr at 2.57 Å [cuboctahedron]"}, "shortest_distances_of_other_pairs_Å": {"Cr–Cr": 3.62, "Ir–Ir": 3.62}, "lowest_mixture_of_other_formulas": [{"formula": "CrIr", "space_group": "Pmma", "share_of_atoms": 0.5, "formation_energy_eV_per_atom": -0.249, "structure_is_by_analogy": true}, {"formula": "Ni", "share_of_atoms": 0.5}], "energy_above_that_mixture_meV_per_atom": 42}, "run_times": {"relaxation_and_ground_state": ["The learned potential PET-OMat, first guess at the structure, which DFT may not use (4 atoms): 7 s on 4 vCPUs (Intel Xeon).", "r²SCAN single point, 2 runs (4 atoms, spin-polarised): 21 s (200 k-points) and 43 s (972 k-points, light settings) on 4 vCPUs (AMD EPYC).", "r²SCAN relaxation (4 atoms, 800 k-points, spin-polarised, 6 steps): 22 s on 4 vCPUs (AMD EPYC).", "r²SCAN relaxation, 2 runs (spin-polarised, 5 steps): 20 s (4 atoms, 4,500 k-points) and 38 s (8 atoms, 960 k-points) on 16 vCPUs (AMD EPYC).", "r²SCAN single point, 6 runs (light settings): from 6 s (4 atoms, 972 k-points) to 42 s (16 atoms, 243 k-points, spin-polarised) on 4 vCPUs (AMD EPYC), summing to 2.1 min.", "r²SCAN single point, 4 runs (spin-polarised): from 17 s (8 atoms, 512 k-points, light settings) to 25 s (8 atoms, 960 k-points) on 16 vCPUs (AMD EPYC), summing to 88 s.", "r²SCAN single point with band energies (8 atoms, 960 k-points, bands at 382 k-points, spin-polarised): 40 s on 16 vCPUs (AMD EPYC).", "r²SCAN single point with density of states (8 atoms, 216 k-points, 1,728-point k-mesh for the density of states, spin-polarised): 23 s on 16 vCPUs (AMD EPYC).", "r²SCAN+SOC single point with density of states (8 atoms, 216 k-points, 1,728-point k-mesh for the density of states): 41 s on 16 vCPUs (AMD EPYC).", "Together these used 81 vCPU-minutes."]}}